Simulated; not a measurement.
{"material": "amorphous Mg₃₀Sn₂₈In₂₃Si₁₉ oxide", "family": "amorphous oxide semiconductors", "design": {"base": "Sn", "second": "Si", "second_percent": 19, "third": "Mg", "third_percent": 30, "fourth": "In", "fourth_percent": 23}, "nominal_atomic_percent": {"In": 8.9, "Mg": 11.61, "O": 61.32, "Si": 7.35, "Sn": 10.83}, "method": "One cell of this glass, which learned potentials quenched from the melt and DFT then relaxed. One cell's values scatter about the glass's. Springs kept the hot anions from pairing. So fast a quench leaves more disorder than a real glass has, and the composition may really crystallise or unmix. VASP then calculated the cells in r²SCAN+rVV10 at one k-point, without spin. A cell counts as relaxed if no force is over 0.15 eV/Å. A learned potential proposes how the ions follow a strain or a field, and directions in which it slides are pinned. That can leave one cell's modulus a fifth too high. The moduli are Voigt's averages, an upper bound. Neighbours are counted within 1.32 times the cation's usual distance to its three nearest anions, and their means are over the cations. The mean bond length averages each kind of bond's median. The formation energy is from the elements' crystals and molecules, whose runs had their own cutoff and k-meshes, with no correction. The electrons' responses are plain r²SCAN's. The spectrum is of independent electrons on a finer mesh, with the empty bands raised by HSE06's shift. Tauc's line is fitted where α is 30,000 to 200,000 per cm, and no gap is given where it ends well below the cells' lowest transitions. The index is at 633 nm, from ε∞ in a finite field, with that spectrum's dispersion.", "check_against_measurements": {"summary": "Against measurements on dense films and bulk glasses of oxides and oxynitrides, this method's mean error, and its root-mean-square error in a change, were: density 1% low and 5% (45 cases); Young's modulus 18% low and 21% (29 cases); index 1% high and 3% (34 cases); dielectric constant κ 3% low and 37% (76 cases); Tauc gap 13% low and 23% (31 cases, and 1 with no value). Over amorphous materials of all sorts, they were 1% high and 2% for 50 bond lengths, and 1% high and 13% for 53 coordination numbers. No formation energy or thermal conductivity was compared.", "properties": {"density": {"bar": "met", "least_change_taken_as_resolved": "12%"}, "Young's modulus": {"bar": "missed, with an error in a change of 21% (23% among films), against a bar of 11% and 64% for predicting no change", "least_change_taken_as_resolved": "26%"}, "refractive index": {"bar": "missed, with an error in a change of 4.1% among films, against a bar of 3.5% and 19% for predicting no change", "least_change_taken_as_resolved": "7%"}, "dielectric constant κ": {"bar": "missed, with an error in a change of 37% (45% among films), against a bar of 15% and 90% for predicting no change", "least_change_taken_as_resolved": "57%"}, "mean bond length": {"bar": "missed, with an error in a change of 2.7% among films, against a bar of 2% and 22% for predicting no change", "least_change_taken_as_resolved": "4%"}, "mean coordination number": {"bar": "missed, with an error in a change of 13% (15% among films), against a bar of 10% and 69% for predicting no change", "least_change_taken_as_resolved": "17%"}}}, "atoms_in_the_cell": {"In": 8, "Mg": 12, "O": 62, "Si": 8, "Sn": 11}, "density_g_per_cm3": 5.146, "youngs_modulus_gpa": 118.501, "mean_coordination": 5.231, "mean_bond_length_angstrom": 2.009, "formation_energy_ev_per_atom": -2.343, "static_dielectric_constant": 11.954, "refractive_index": 1.887, "bulk_modulus_gpa": 102.381, "shear_modulus_gpa": 45.33, "electronic_dielectric_constant": 3.444, "hse06_gap_between_levels_at_gamma_ev": 3.234, "failures": [], "structure_from_the_learned_potential": {"cubic_cell_side_angstrom": 10.655, "positions_angstrom": {"In": [[6.357, 0.256, 3.948], [3.502, 4.343, 4.591], [2.529, 8.348, 2.322], [3.11, 2.628, 9.009], [8.796, 3.934, 7.674], [2.526, 6.643, 7.889], [5.256, 9.51, 6.914], [4.126, 5.466, 0.654]], "Mg": [[0.846, 4.82, 10.138], [9.924, 1.808, 5.289], [7.766, 3.828, 4.587], [6.898, 0.379, 9.417], [4.588, 7.937, 9.858], [10.101, 2.939, 2.542], [10.584, 5.193, 5.052], [6.382, 3.342, 9.542], [8.726, 7.598, 4.538], [7.333, 8.097, 9.226], [7.47, 5.68, 0.871], [0.053, 0.831, 7.856]], "O": [[10.103, 6.435, 3.674], [7.171, 7.51, 3.075], [9.132, 7.447, 9.246], [7.019, 2.217, 3.57], [3.118, 8.634, 8.676], [2.65, 4.071, 0.11], [1.954, 0.659, 8.764], [3.894, 6.436, 6.284], [2.29, 9.831, 4.036], [4.604, 1.94, 2.235], [3.796, 7.425, 0.954], [7.051, 9.96, 5.663], [5.982, 4.322, 0.506], [0.891, 0.629, 5.673], [1.678, 4.56, 5.662], [8.586, 2.805, 1.075], [5.04, 6.214, 4.0], [0.741, 9.401, 9.987], [8.158, 9.316, 0.136], [7.644, 9.728, 8.192], [7.971, 2.248, 9.146], [5.174, 4.167, 5.871], [3.117, 10.134, 6.694], [2.754, 2.405, 6.679], [4.918, 3.323, 8.325], [5.842, 7.683, 7.925], [9.763, 1.14, 3.463], [9.773, 3.979, 9.649], [10.258, 1.354, 9.905], [1.032, 7.334, 6.188], [0.971, 2.034, 1.553], [5.524, 0.717, 7.907], [7.538, 2.86, 6.322], [9.73, 5.528, 6.794], [0.778, 7.406, 1.522], [9.028, 8.394, 6.396], [4.175, 5.979, 9.066], [2.539, 2.518, 3.908], [10.394, 9.993, 1.619], [4.843, 1.136, 5.202], [1.829, 4.151, 8.289], [9.68, 3.6, 4.376], [9.12, 6.692, 1.204], [2.709, 7.173, 4.031], [3.575, 4.557, 2.536], [0.243, 4.747, 1.667], [5.366, 9.866, 2.405], [6.132, 1.569, 0.197], [3.128, 1.578, 0.112], [7.95, 10.025, 2.753], [9.213, 0.479, 6.636], [7.071, 4.954, 8.452], [4.831, 8.651, 5.067], [0.716, 9.436, 7.501], [2.726, 10.118, 1.269], [0.027, 2.76, 6.995], [9.992, 9.168, 4.096], [6.42, 7.186, 0.208], [5.52, 9.661, 10.366], [7.483, 5.919, 5.081], [0.894, 6.538, 9.057], [7.027, 4.846, 2.773]], "Si": [[1.496, 3.468, 6.851], [9.19, 2.559, 10.207], [8.283, 9.854, 6.731], [10.431, 6.219, 2.118], [9.552, 10.314, 2.978], [2.226, 9.847, 8.076], [4.086, 7.283, 4.836], [6.636, 6.12, 3.735]], "Sn": [[6.48, 2.821, 1.795], [5.487, 5.661, 7.5], [2.762, 2.859, 1.842], [2.796, 0.912, 5.119], [4.544, 0.336, 0.882], [10.232, 7.248, 7.653], [5.634, 2.315, 6.688], [1.129, 0.41, 0.354], [0.901, 9.24, 5.39], [6.776, 8.76, 1.46], [9.982, 8.373, 0.222]]}}, "structure_relaxed_by_dft": {"cubic_cell_side_angstrom": 10.64, "positions_angstrom": {"In": [[6.335, 0.239, 3.945], [3.5, 4.352, 4.571], [2.528, 8.345, 2.319], [3.109, 2.64, 8.985], [8.794, 3.931, 7.666], [2.513, 6.575, 7.89], [5.22, 9.496, 6.922], [4.132, 5.46, 0.647]], "Mg": [[0.837, 4.831, 10.161], [9.896, 1.807, 5.277], [7.751, 3.822, 4.584], [6.896, 0.389, 9.402], [4.574, 7.926, 9.842], [10.089, 2.933, 2.54], [10.566, 5.187, 5.034], [6.366, 3.333, 9.531], [8.7, 7.599, 4.539], [7.311, 8.096, 9.221], [7.465, 5.66, 0.855], [0.045, 0.835, 7.838]], "O": [[10.069, 6.435, 3.675], [7.169, 7.497, 3.076], [9.11, 7.446, 9.225], [7.014, 2.2, 3.578], [3.106, 8.597, 8.661], [2.637, 4.073, 0.101], [1.94, 0.662, 8.767], [3.891, 6.415, 6.281], [2.29, 9.817, 4.027], [4.603, 1.925, 2.236], [3.797, 7.422, 0.963], [7.023, 9.932, 5.66], [5.979, 4.311, 0.51], [0.88, 0.633, 5.668], [1.675, 4.553, 5.624], [8.569, 2.806, 1.078], [5.025, 6.212, 3.988], [0.761, 9.385, 9.957], [8.155, 9.298, 0.139], [7.633, 9.718, 8.188], [7.958, 2.248, 9.128], [5.173, 4.155, 5.837], [3.086, 10.117, 6.701], [2.747, 2.402, 6.674], [4.916, 3.345, 8.298], [5.841, 7.672, 7.911], [9.768, 1.144, 3.449], [9.774, 3.97, 9.64], [10.229, 1.337, 9.891], [1.044, 7.322, 6.184], [0.972, 2.037, 1.531], [5.513, 0.728, 7.896], [7.538, 2.858, 6.313], [9.737, 5.517, 6.783], [0.779, 7.398, 1.522], [9.011, 8.381, 6.387], [4.186, 5.969, 9.065], [2.536, 2.511, 3.895], [10.385, 9.975, 1.603], [4.828, 1.123, 5.197], [1.852, 4.2, 8.248], [9.665, 3.597, 4.373], [9.11, 6.671, 1.192], [2.687, 7.146, 4.025], [3.603, 4.542, 2.52], [0.251, 4.735, 1.683], [5.353, 9.837, 2.391], [6.139, 1.561, 0.208], [3.155, 1.59, 0.1], [7.939, 10.011, 2.753], [9.191, 0.483, 6.619], [7.076, 4.952, 8.456], [4.803, 8.645, 5.067], [0.686, 9.424, 7.492], [2.726, 10.115, 1.261], [0.031, 2.762, 6.993], [9.978, 9.161, 4.09], [6.408, 7.168, 0.21], [5.516, 9.648, 10.324], [7.46, 5.916, 5.094], [0.88, 6.548, 9.077], [7.016, 4.831, 2.78]], "Si": [[1.496, 3.479, 6.83], [9.175, 2.553, 10.195], [8.264, 9.839, 6.721], [10.415, 6.213, 2.121], [9.544, 10.302, 2.964], [2.194, 9.813, 8.093], [4.065, 7.271, 4.834], [6.622, 6.111, 3.737]], "Sn": [[6.47, 2.816, 1.806], [5.493, 5.651, 7.493], [2.765, 2.853, 1.832], [2.785, 0.913, 5.116], [4.547, 0.33, 0.869], [10.221, 7.24, 7.641], [5.631, 2.315, 6.665], [1.134, 0.412, 0.34], [0.902, 9.225, 5.383], [6.778, 8.737, 1.465], [9.981, 8.355, 0.206]]}}, "run_times": ["melt and quench on the learned potential PET-MAD-S 1.6 (with VASP's single points, to correct its pressure), 6 runs (96 to 103 atoms): 1,686 to 4,146 s each on 16 vCPUs (AMD EPYC, Intel Xeon).", "r²SCAN+rVV10 relaxation in VASP, 6 runs (96 to 103 atoms): 402 to 1,600 s each on 16 vCPUs (AMD EPYC, Intel Xeon).", "r²SCAN response to a field in VASP, 4 runs (96 to 103 atoms): 1,340 to 2,166 s each on 16 vCPUs (AMD EPYC, Intel Xeon).", "r²SCAN+rVV10 force constants in VASP, 4 runs (96 to 103 atoms): 607 to 892 s each on 16 vCPUs (AMD EPYC, Intel Xeon).", "r²SCAN+rVV10 elastic constants in VASP, 6 runs (96 to 103 atoms): 1,086 to 2,248 s each on 16 vCPUs (AMD EPYC).", "HSE06 levels in VASP, 4 runs (96 to 103 atoms): 182 to 361 s each on 16 vCPUs (AMD EPYC).", "r²SCAN optical spectrum in VASP, 4 runs (96 to 103 atoms): 1,132 to 2,009 s each on 16 vCPUs (AMD EPYC)."]}